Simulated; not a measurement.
{"formula": "IrSbTe", "space_group": "P2_1/c", "property": "spin–orbit splittings at the band edges", "method": {"name": "r²SCAN with spin–orbit coupling", "program": "dft", "known_error": "In our tests on 11 semiconductors with no atom heavier than tellurium, r²SCAN's split-off energies were typically 5% under the measured ones (in Carrier and Wei, arXiv:cond-mat/0403409), while its gaps are usually too narrow, and its spin splittings have had only one test against measurement (Sakano et al., arXiv:1205.3005)."}, "notes": ["The bands, and so the gap, were made self-consistent with spin–orbit coupling, with no atom moved."], "caution": "The crystal's structure or ground state is in some doubt; see the notes after the results.", "structure": {"cell": {"a": 6.699, "b": 6.44, "c": 6.685, "beta": 104.81}, "sites": [["Ir", "4e", 0.2479, 0.0032, 0.2504], ["Sb", "4e", 0.1359, 0.1335, 0.8637], ["Te", "4e", 0.3557, 0.6291, 0.1454]], "relaxed_in": "r²SCAN", "starting_structure": "a calculated one from the Alexandria database"}, "values": {"r²SCAN_gap_without_the_coupling_eV": 0.09, "r²SCAN_gap_with_the_coupling_eV": 0.0}, "ground_state": {"method": "r²SCAN", "program": "dft", "energy_above_hull_meV_per_atom": 0, "magnetic_order": "none"}, "notes_on_the_results": {"notes": ["With the coupling any gap is under 0.05 eV in this functional, so there are no band edges to tell of.", "HSE06 with the coupling keeps a gap, of 0.37 eV.", "The remaining notes are on the crystal's structure and ground state.", "Without spin–orbit coupling, a narrow gap in r²SCAN of a compound of Sb, Te, Hg or Tl can be too wide as well as too narrow."]}, "run_times": {"this_property": ["r²SCAN+SOC single point with band energies (12 atoms, 64 k-points, with a search for the band edges over many further k-points): 18 s on 16 vCPUs (AMD EPYC)."]}}